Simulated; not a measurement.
{"formula": "Ca3BiP", "space_group": "C2/m", "property": "electric field gradients and quadrupole couplings", "method": {"name": "r²SCAN+rVV10", "program": "dft", "known_error": "In our tests on 74 crystals, 83 quadrupole couplings of various elements lay typically 10% from the measured ones, and within 25% four times in five, though small ones can be far off."}, "notes": ["The gradients are for atoms at rest. Vzz is the tensor's principal value of largest size. A coupling is the size of eQVzz/h, for the isotope's tabulated quadrupole moment Q (Stone, IAEA, INDC(NDS)-0833, 2021, and for Bi arXiv:2503.19488). A site's number counts its element's sites in the structure's order. The gradients are calculated with harder PAW data than usual, which can change the gradients at elements other than Bi by about a tenth.", "Spin–orbit coupling is left out, which can move the gradients at and beside Bi. In our tests it moved some heavy elements' by next to nothing, and Bi's in Bi₂Se₃ by over half.", "The remaining notes are on the crystal's structure and ground state.", "Without spin–orbit coupling, the gap in r²SCAN+rVV10 of a compound of Pb, Bi or Po can be far wider than the real one, as it is in PbTe and Bi₂Te₃.", "With spin–orbit coupling a gap in r²SCAN+rVV10 is usually too narrow, so it needn't be nearer the real one than the gap without."], "caution": "The crystal's structure or ground state is in some doubt; see the notes after the results.", "structure": {"cell": {"a": 15.826, "b": 4.755, "c": 8.274, "beta": 112.78}, "sites": [["Ca", "2a", 0, 0, 0], ["Ca", "2c", 0, 0, 0.5], ["Ca", "4i", 0.2547, 0, 0.3189], ["Ca", "4i", 0.3545, 0, 0.0393], ["Bi", "4i", 0.4083, 0, 0.7053], ["P", "4i", 0.1634, 0, 0.8131]], "relaxed_in": "r²SCAN+rVV10", "starting_structure": "a calculated one from the Alexandria database"}, "values": {"sites": {"Ca1": {"Vzz_1e21_V_per_m2": 2.55, "asymmetry": 0.34, "isotope": "43Ca", "quadrupole_coupling_size_MHz": 2.51, "highest_NQR_line_MHz": 0.532}, "Ca2": {"Vzz_1e21_V_per_m2": -5.14, "asymmetry": 0.05, "isotope": "43Ca", "quadrupole_coupling_size_MHz": 5.08, "highest_NQR_line_MHz": 1.09}, "Ca3": {"Vzz_1e21_V_per_m2": 1.18, "asymmetry": 0.68, "isotope": "43Ca", "quadrupole_coupling_size_MHz": 1.16, "highest_NQR_line_MHz": 0.237}, "Ca4": {"Vzz_1e21_V_per_m2": -1.65, "asymmetry": 0.6, "isotope": "43Ca", "quadrupole_coupling_size_MHz": 1.63, "highest_NQR_line_MHz": 0.335}, "Bi": {"Vzz_1e21_V_per_m2": -8.19, "asymmetry": 0.77, "Vzz_axis": "at 22° to its shortest bond (to Ca)", "isotope": "209Bi", "quadrupole_coupling_size_MHz": 83.6, "highest_NQR_line_MHz": 13.2}, "P": {"Vzz_1e21_V_per_m2": 4.08, "asymmetry": 0.1}}}, "ground_state": {"method": "r²SCAN+rVV10", "program": "dft", "energy_above_hull_meV_per_atom": 58, "magnetic_order": "none"}, "notes_on_the_results": {"notes": ["By Löwdin's projections, Bi's p orbital along the axis of Vzz holds 1.42 electrons, and the two across it 1.41 each on average. These counts move charge from anions to cations, so they compare only between sites with like neighbours, and to about 0.03 electron. In our tests an imbalance of under 0.2 electron followed the gradient poorly.", "The remaining notes are on the crystal's structure and ground state.", "The crystal lies 58 meV per atom above another structure of this formula, one from OQMD in space group Pnma."]}, "run_times": {"this_property": ["r²SCAN+rVV10 single point with electric field gradients (10 atoms, 160 k-points, 800 eV cutoff): 33 s on 16 vCPUs (Intel Xeon).", "r²SCAN+rVV10 single point (10 atoms, 160 k-points): 9 s on 16 vCPUs (Intel Xeon).", "Together these used 11 vCPU-minutes."]}}